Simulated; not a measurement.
{"formula": "Ag6ZnF8", "space_group": "R-3", "property": "elastic stiffness", "method": {"name": "r²SCAN, from the stresses under strains of about 1% with the atoms relaxed, at 0 K", "program": "dft", "known_error": "In our tests of r²SCAN on semiconductors and insulators without moments, the bulk modulus was typically 6% from the measured one (167 crystals), and the shear modulus 4%, mostly too high (57)."}, "notes": ["The constants are the independent ones, in Voigt's notation, with x along a and y in the plane of a and b.", "The first three moduli are a polycrystal's, as Hill's means of Reuss's and Voigt's bounds, and they give the sound speeds and the Debye temperature. The hydrostatic bulk modulus is a single crystal's, in the limit of zero pressure. The minimum conductivity is Cahill's estimate of what vibrations alone would carry in the same solid fully disordered, at high temperature, and isn't the crystal's.", "An elastically stable crystal can still have unstable vibrations.", "The remaining notes are on the crystal's structure and ground state.", "r²SCAN puts Cu's and Ag's filled d levels too high, so such a compound's gap is typically 1 to 2 eV too narrow, and can close."], "structure": {"cell": {"a": 7.089, "c": 14.156}, "sites": [["Ag", "18f", 0.0051, 0.4203, 0.0924], ["Zn", "3a", 0, 0, 0], ["F", "6c", 0, 0, 0.3476], ["F", "18f", 0.027, 0.2453, 0.9175]], "relaxed_in": "r²SCAN", "starting_structure": "a calculated one from the Alexandria database"}, "values": {"bulk_modulus_GPa": 77.5, "shear_modulus_GPa": 15.7, "young_modulus_GPa": 44.2, "poisson_ratio": 0.41, "elastically_stable": true, "elastic_constants_GPa": {"C11": 97.3, "C12": 63.2, "C13": 68.4, "C33": 105, "C44": 16.7, "C14": -5.5, "C15": 3.4}, "density_g_per_cm3": 6.99, "hydrostatic_bulk_modulus_GPa": 77.3, "bulk_modulus_bounds_GPa": [77.3, 77.8], "shear_modulus_bounds_GPa": [14.7, 16.7], "universal_anisotropy_index": 0.69, "bulk_over_shear_modulus": 4.93, "young_moduli_along_x_y_z_GPa": [41.4, 41.4, 46.9], "linear_compressibilities_along_x_y_z_per_TPa": [4.89, 4.89, 3.15], "longitudinal_sound_speed_km_per_s": 3.75, "transverse_sound_speed_km_per_s": 1.5, "mean_sound_speed_km_per_s": 1.7, "debye_temperature_K": 211, "minimum_lattice_thermal_conductivity_W_per_m_K": 0.66}, "ground_state": {"method": "r²SCAN", "program": "dft", "energy_above_hull_meV_per_atom": 16, "magnetic_order": "none"}, "run_times": {"this_property": ["r²SCAN relaxation in a fixed cell for the elastic constants, 5 runs (15 atoms, 7×7×7 k-mesh, 4 steps): 17 to 56 s each on 16 vCPUs (AMD EPYC), summing to 3.5 min.", "r²SCAN single point for the elastic constants (15 atoms, 7×7×7 k-mesh): 8 s on 16 vCPUs (AMD EPYC).", "Together these used 57 vCPU-minutes."]}}